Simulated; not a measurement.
{"formula": "Sr2SiO4", "space_group": "P2_1/c", "property": "orbital make-up of the electronic states", "method": {"name": "r²SCAN, with Löwdin's projections of the states", "program": "our DFT code", "known_error": "In our tests on 61 crystals, our DFT code and VASP agreed within 0.05 eV on a centre and 1 point on a share nine times in ten, but another choice of orbitals often changes a share by 10 to 60% of itself, and typically moves a centre by 0.1 eV, or by 0.3 for an early metal's d and 0.7 for a metal's p."}, "notes": ["Our DFT code projects the states on free atoms' orbitals, made orthogonal by Löwdin's method, and our own script averages over energy, so counts and shares are approximate.", "A shell's centre is the mean energy of the middle 80% of its filled states, over all its element's atoms, and its marks are the means around their 10% and 90% points. Its count includes its share of the bonds, so a formally empty shell has one too.", "What a shell has below the lowest energy that is counted, as in the 2s bands of N, O and F, is left out, so its count can be short.", "Energies are from the valence-band top, and states are counted down to −12 eV. A shell may have gaps between its marks, so its centre is a mean and needn't be a level. Weight in a distant band can pull a mark far out, and the centre too.", "The shares of the highest filled and the lowest empty state are means over any states that are degenerate with them. Those within 0.3 eV can differ, since a flatter band nearby can outweigh that state.", "The empty d shell of Sr is projected on for the shares, and not for the counts.", "The d shell of Sr is wide enough to take in part of the neighbours' states, so its weight in the filled states can be too high.", "The remaining notes are on the crystal's structure and ground state.", "The gap in r²SCAN is typically 20 to 30% too narrow, by our tests."], "caution": "Some of these results are doubtful; see the notes after them.", "values": {"filled_shells": {"Si 3p": {"electrons_per_atom": 0.9, "centre_eV": -3.46, "lower_mark_eV": -3.8, "upper_mark_eV": -2.3}, "O 2p": {"electrons_per_atom": 5.3, "centre_eV": -1.91, "lower_mark_eV": -4.1, "upper_mark_eV": -0.4}}, "shares_within_0.3_eV_of_the_valence_band_top_percent": {"O 2p": 95, "Sr 4d": 3, "the rest": 1}, "shares_within_0.3_eV_of_the_conduction_band_bottom_percent": {"Sr 4d": 13, "O 2p": 3, "the rest": 84}, "shares_of_the_highest_filled_state_percent": {"O 2p": 96, "Sr 4d": 2, "the rest": 2}, "shares_of_the_lowest_empty_state_percent": {"Sr 4d": 10, "O 2p": 1, "the rest": 89}}, "structure": {"cell": {"a": 5.673, "b": 7.089, "c": 11.01, "beta": 117.85}, "sites": [["Sr", "4e", 0.0296, 0.0003, 0.3026], ["Sr", "4e", 0.3135, 0.1579, 0.0767], ["Si", "4e", 0.3395, 0.7212, 0.0813], ["O", "4e", 0.155, 0.6774, 0.6412], ["O", "4e", 0.2429, 0.6816, 0.4292], ["O", "4e", 0.2909, 0.0042, 0.5698], ["O", "4e", 0.3459, 0.2308, 0.8221]], "relaxed_in": "r²SCAN", "starting_structure": "a calculated one from the Materials Project"}, "ground_state": {"method": "r²SCAN", "program": "our DFT code", "energy_above_hull_meV_per_atom": 0, "magnetic_order": "none"}, "notes_on_the_results": {"notes": ["The rest of the states lies in shells that aren't named, such as most elements' outer s, or in no orbital, as between the atoms. At the conduction-band bottom it is so large that the named shells are a poor description. Most metals' empty p shells aren't projected on, so their neighbours' counts and shares take in part of that weight."]}, "run_times": {"this_property": ["Our DFT code, r²SCAN single point with density of states, 2 runs (28 atoms, 60 k-points, 480-point k-mesh for the density of states): 47 to 79 s each on 16 vCPUs.", "Of these, the runs added for the analysis of the shells used 13 vCPU-minutes.", "Of these, the runs added for the analysis of the band edges used 21 vCPU-minutes."]}}